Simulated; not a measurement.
{"formula": "Pd2Al", "space_group": "Pnma", "property": "orbital make-up of the electronic states", "method": {"name": "r²SCAN, with Löwdin's projections of the states", "program": "our DFT code", "known_error": "In our tests on 61 crystals, our DFT code and VASP agreed within 0.05 eV on a centre and 1 point on a share nine times in ten, but another choice of orbitals often changes a share by 10 to 60% of itself, and typically moves a centre by 0.1 eV, or by 0.3 for an early metal's d and 0.7 for a metal's p."}, "notes": ["Our DFT code projects the states on free atoms' orbitals, made orthogonal by Löwdin's method, and our own script averages over energy, so counts and shares are approximate.", "A shell's centre is the mean energy of the middle 80% of its filled states, over all its element's atoms, and its marks are the means around their 10% and 90% points. Its count includes its share of the bonds, so a formally empty shell has one too.", "Energies are from the Fermi level, and states are counted down to −12 eV, or −17 for Al 3p. A shell may have gaps between its marks, so its centre is a mean and needn't be a level. Weight in a distant band can pull a mark far out, and the centre too.", "Densities of states are of both spins, and are converged to about 5%, except beside narrow peaks and in dips. Those at the Fermi level are averaged over about 0.1 eV, so beside a steep edge they take in its tail.", "The rest of the states lies in shells that aren't named, such as most elements' outer s, or in no orbital, as between the atoms. Most metals' empty p shells aren't projected on, so their neighbours' counts and shares take in part of that weight."], "caution": "The crystal's structure or ground state is in some doubt; see the notes after the results.", "values": {"filled_shells": {"Pd 4d": {"electrons_per_atom": 9.4, "centre_eV": -3.34, "lower_mark_eV": -5.3, "upper_mark_eV": -1.6}, "Al 3p": {"electrons_per_atom": 2.0, "centre_eV": -3.93, "lower_mark_eV": -6.6, "upper_mark_eV": -0.7}}, "states_at_the_fermi_level_per_eV_per_atom": 0.37, "mean_states_per_eV_per_atom_in_ranges_from_the_fermi_level": {"−1.5 to 0 eV": 0.49, "−0.3 to 0 eV": 0.33, "0 to 0.3 eV": 0.37, "0 to 1.5 eV": 0.27}, "shares_at_the_fermi_level_percent": {"Pd 4d": 46, "Al 3p": 36, "the rest": 19}, "states_at_the_fermi_level_per_eV_per_atom_of_its_element": {"Pd 4d": 0.26, "Al 3p": 0.4}}, "structure": {"cell": {"a": 5.422, "b": 4.067, "c": 7.801}, "sites": [["Pd", "4c", 0.0425, 0.25, 0.2114], ["Pd", "4c", 0.1647, 0.25, 0.5667], ["Al", "4c", 0.1949, 0.25, 0.895]], "relaxed_in": "r²SCAN", "starting_structure": "a calculated one from the Materials Project"}, "ground_state": {"method": "r²SCAN", "program": "our DFT code", "energy_above_hull_meV_per_atom": 0, "magnetic_order": "none"}, "notes_on_the_results": {"notes": ["Within 1.5 eV of the Fermi level the density of states, per eV and atom and averaged over about 0.1 eV, is highest (0.84) at −1.20 eV. Within 1.5 eV of the Fermi level it is lowest (0.19) at +0.60 eV.", "The remaining notes are on the crystal's structure and ground state.", "Learned potentials relaxed some other structures of this formula and put them higher, and DFT didn't calculate them, so one may still be lower."]}, "run_times": {"this_property": ["Our DFT code, r²SCAN single point with density of states (12 atoms, 315 k-points, 1,728-point k-mesh for the density of states): 33 s on 16 vCPUs (Intel Xeon)."]}}